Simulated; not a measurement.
{"formula": "MnCo2AuN", "space_group": "P4/mmm", "property": "Bader charges", "method": {"name": "r²SCAN, with Bader's analysis of the density", "program": "our DFT code", "known_error": "In our tests on over 100 crystals, our DFT code's and VASP's mean charges of an element differed by 0.01 e in the median, and by about 0.3 e at most, in perchlorates, where our DFT code's match a calculation with all the electrons."}, "notes": ["A Bader charge is not an oxidation state: in a salt it's usually smaller, and in an alloy it also counts how the atoms share the space.", "Our own script averages the atoms' charges, and gives any maximum of the density on a bond between two like atoms of a non-metal or metalloid to those atoms.", "Electrons between the atoms, as in an electride, count as an atom's unless the density has a maximum there.", "The values leave out spin–orbit coupling.", "The remaining notes are on the crystal's structure and ground state.", "r²SCAN can give a metal moments that are too large, or that the real one lacks, and can choose the wrong order.", "r²SCAN puts the magnetic metals Cr, Fe and Co too low in energy beside many of their compounds, so this crystal's energy above the hull may be too high."], "structure": {"cell": {"a": 3.838, "c": 3.963}, "sites": [["Mn", "1a", 0, 0, 0], ["Co", "2e", 0, 0.5, 0.5], ["Au", "1c", 0.5, 0.5, 0], ["N", "1b", 0, 0, 0.5]], "relaxed_in": "r²SCAN", "starting_structure": "a calculated one from the Alexandria database"}, "values": {"mean_charges_e": {"Mn": 1.12, "Co": 0.64, "Au": -0.94, "N": -1.46}, "mean_basin_volumes_Å3": {"Mn": 9.3, "Co": 10.1, "Au": 20.2, "N": 8.7}}, "ground_state": {"method": "r²SCAN", "program": "our DFT code", "energy_above_hull_meV_per_atom": 43, "magnetic_order": "ferromagnetic"}, "run_times": {"this_property": ["Our DFT code, r²SCAN single point with Bader charges (5 atoms, 1,458 k-points, spin-polarised): 63 s on 4 vCPUs (Intel Xeon)."]}}